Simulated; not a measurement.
{"formula": "Cs2MnSnSe4", "space_group": "Fddd", "property": "relaxed structure and formation energy", "method": {"name": "r²SCAN+rVV10", "program": "dft"}, "notes": ["A learned potential took the relaxation's first steps, and DFT finished it. No distortion of lower symmetry was looked for, except any that an order of spins or orbitals brings, so the crystal may be unstable against one.", "The values with spin–orbit coupling rest on a further run, with no atom moved and the spins started along c. All the others leave it out.", "The hull is built from a list of measured and predicted phases of these elements, in the same method. Most of those were relaxed by a learned potential and then loosely by DFT, which in a few left the potential's cell as it was.", "In our tests the cohesive energies of 22 transition metals missed by 0.4 eV per atom on average, and a compound carries its elements' errors in proportion.", "Our list of phases has no other structure of this formula, so none was compared.", "Its gap is called direct or indirect in the zone of the magnetic cell, which is twice as large as the crystal's primitive cell and folds its bands.", "Without a U, the gap in r²SCAN+rVV10 of a compound with moments on an open d shell can be several times too narrow.", "r²SCAN+rVV10 can choose the wrong magnetic order, or give one to a crystal that really has none."], "structure": {"origin_choice": 2, "cell": {"a": 6.351, "b": 14.241, "c": 24.744}, "sites": [["Cs", "16g", 0.125, 0.125, 0.4438], ["Mn", "8a", 0.125, 0.125, 0.125], ["Sn", "8b", 0.125, 0.125, 0.625], ["Se", "32h", 0.1211, 0.2768, 0.9324]], "relaxed_in": "r²SCAN+rVV10", "before_relaxation": {"source": "a calculated one from the Alexandria database", "space_group": "Fddd", "origin_choice": 2, "cell": {"a": 6.416, "b": 14.951, "c": 25.313}, "sites": [["Cs", "16g", 0.125, 0.125, 0.4441], ["Mn", "8a", 0.125, 0.125, 0.125], ["Sn", "8b", 0.125, 0.125, 0.625], ["Se", "32h", 0.1232, 0.2797, 0.9308]]}}, "values": {"formation_energy_eV_per_atom": -1.071, "energy_above_hull_meV_per_atom": 5, "cohesive_energy_eV_per_atom": 3.48, "band_gap_eV": 1.78, "gap_is_direct": true, "least_direct_gap_eV": 1.78, "density_g_per_cm3": 4.48, "volume_Å3_per_atom": 34.97, "magnetic_order": "antiferromagnetic", "kind_of_order_is_decided_in_this_method": true, "net_moment_μB_per_formula_unit": 0.0, "formation_energy_with_spin_orbit_eV_per_atom": -1.069, "band_gap_with_spin_orbit_eV": 1.77, "dimensions_of_bonding": 3, "is_polar": false, "nearest_neighbours_Å": {"Sn–Se": 2.53, "Mn–Se": 2.56, "Cs–Se": 3.71}, "neighbours": {"Cs": "8 Se at 3.71 to 3.87 Å", "Mn": "4 Se at 2.56 Å [MnSe₄ tetrahedron, angles 102 to 114°]", "Sn": "4 Se at 2.53 Å [SnSe₄ tetrahedron, angles 104 to 113°]", "Se": "1 Sn at 2.53 Å, 1 Mn at 2.56 Å (Sn–Se–Mn 77°) and 4 Cs at 3.71 to 3.87 Å"}, "shortest_distances_of_other_pairs_Å": {"Mn–Sn": 3.18}, "lowest_mixture_of_other_formulas": [{"formula": "Cs2Mn3Se4", "space_group": "Ibam", "share_of_atoms": 0.375, "formation_energy_eV_per_atom": -1.233, "structure_is_from": "the Materials Project"}, {"formula": "Cs2Sn2Se5", "space_group": "C2/c", "share_of_atoms": 0.375, "formation_energy_eV_per_atom": -0.895, "structure_is_by_analogy": true}, {"formula": "Cs2SnSe3", "space_group": "C2/m", "share_of_atoms": 0.25, "formation_energy_eV_per_atom": -1.111, "structure_is_from": "the Materials Project"}], "energy_above_that_mixture_meV_per_atom": 5}, "notes_on_the_results": {"notes": ["Through its 4 Se, Mn shares edges with 2 Sn. Through its 4 Se, Sn shares edges with 2 Mn. That count leaves out Cs.", "The formation energy is relative to bcc Cs, antiferromagnetic δ-Mn (lower in r²SCAN+rVV10 than its usual form), grey Sn and trigonal Se."], "on_the_method": {"known_error": "On compounds with a large volume per atom in our tests, it missed measured formation enthalpies by 0.06 eV per atom and volumes by 1.7% on average. Its competing phases and elements may have used any of our builds. Put on one zero, their energies agreed within 0.13 meV per atom in nine of ten, but about one magnetic run in fifty ended in another state."}}, "run_times": {"relaxation_and_ground_state": ["The learned potential PET-OMat, first guess at the structure, which DFT may not use (16 atoms): 10 s on 4 vCPUs (AMD EPYC).", "r²SCAN+rVV10 single point, 4 runs (16 atoms, spin-polarised): from 20 s (12 k-points, light settings) to 34 s (20 k-points) on 4 vCPUs (Intel Xeon), summing to 1.8 min.", "r²SCAN+rVV10 single point, 6 runs (spin-polarised): from 12 s (32 atoms, 12 k-points, light settings) to 71 s (32 atoms, 48 k-points) on 16 vCPUs, summing to 2.6 min.", "r²SCAN+rVV10 relaxation (16 atoms, 20 k-points, spin-polarised, 7 steps): 21 s on 16 vCPUs (AMD EPYC).", "r²SCAN+rVV10 single point with band energies, 3 runs (32 atoms, spin-polarised): from 28 s (6 k-points, bands at 14 k-points) to 1.9 min (48 k-points, bands at 67 k-points) on 16 vCPUs (Intel Xeon), summing to 3.7 min.", "r²SCAN+rVV10+SOC single point with band energies (32 atoms, 6 k-points, bands at 14 k-points): 85 s on 16 vCPUs (AMD EPYC).", "Together these used 2.3 vCPU-hours."]}}